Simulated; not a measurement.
{"formula": "Ba2PdPt3", "space_group": "R-3m", "property": "optical response and colour of a metal", "method": {"name": "r²SCAN", "program": "dft", "known_error": "In our tests on 21 metals, its reflectance near 633 nm missed the measured one by 4 percentage points in the median, but by 19 to 28 in copper, TiN and AuAl₂, and in an earlier test by 38 in VN."}, "notes": ["The spectrum is that of independent particles, without local fields or spin–orbit coupling. The free electrons' damping isn't calculated, but taken as 0.1 eV. The transitions between bands are smeared by 0.1 eV, and their lifetimes, which would smooth peaks and dips, are left out.", "A reflectance is a flat surface's at normal incidence, and the colour is that of its mirror reflection in daylight. They and ε are means over polarisations. The film is free-standing and has that mean ε, and the sunlight is AM1.5G. The sphere is far smaller than the wavelength, and a value for a range is a mean over photon energy. The dip is the lowest clear local minimum from 390 to 750 nm, and its place is only rough.", "The lowest plasmon is taken as the first energy at which ε₁ rises through zero with an ε₂ under 2, or under 5 if that zero is sharp. The strongest peak of energy loss can lie far higher. Over 8 eV ε₁ often grazes zero, so the plasmon can be many eV wide, and another zero could have counted. Its energy hasn't been tested against measurement."], "values": {"unscreened_plasma_energy_of_free_electrons_eV": 2.5, "least_unscreened_plasma_energy_over_polarisations_eV": 1.88, "polarisation_of_plasmon_and_onset": "across c", "lowest_plasmon_eV": 11.29, "interband_onset_eV": null, "reflectance_percent": {"450 nm": 42, "550 nm": 59, "633 nm": 55, "650 nm": 55}, "permittivity_at_633_nm": {"ε1": 5.1, "ε2": 26}, "dip_in_reflectance": {"wavelength_nm": 420, "reflectance_percent": 36}, "interband_ε2": {"0.5 eV": 22, "0.75 eV": 22, "1 eV": 22, "1.25 eV": 19, "1.5 eV": 24, "2 eV": 25, "3 eV": 9.5, "5 eV": 7.8}, "colour_CIELAB": {"L*": 81, "a*": -9, "b*": 14, "C*": 16}, "sunlight_absorbed_by_an_opaque_piece_percent": 48, "daylight_through_a_10_nm_film_percent": 20, "width_of_hyperbolic_range_eV": 0.0, "absorption_of_a_small_sphere_in_water_um2_per_um3": {"400 to 700 nm": 17, "700 to 1350 nm": 3.6}, "mean_interband_ε2_from_800_to_2500_nm": 22}, "structure": {"cell": {"a": 5.615, "c": 14.047}, "sites": [["Ba", "6c", 0, 0, 0.376], ["Pd", "3a", 0, 0, 0], ["Pt", "9d", 0.5, 0, 0.5]], "relaxed_in": "r²SCAN", "starting_structure": "a calculated one from the Alexandria database"}, "ground_state": {"method": "r²SCAN", "program": "dft", "energy_above_hull_meV_per_atom": 0, "magnetic_order": "none"}, "notes_on_the_results": {"notes": ["The free electrons' plasma energy is 2.50 eV (2.8 across c and 1.9 along c). The plasmon is given for light polarised across c, where the crystal conducts best. That polarisation's ε₁ first rises through zero at 0.43 eV, but with an ε₂ of 34 that is too damped to count as a plasmon. The lowest zero that is sharp, or has little loss, is the plasmon at 11.29 eV.", "Up to 8 eV, the mean ε₂ of the transitions between bands has local peaks of 28 at 1.8 eV and 12 at 3.5 eV. For light polarised across c, the ε₂ of the transitions between bands is already over 1 at 0.3 eV, the lowest energy that is looked at, so no onset is given. A clear window, in which it stays under 1 just above the plasmon, is looked for only where the plasmon lies under 5 eV.", "At 633 nm, depending on the polarisation, it reflects 57% across c and 52% along c, a contrast of 6 points by the unrounded values.", "Between 0.5 and 5 eV, a small sphere of it in water absorbs with its most prominent peak at 2.75 eV, where its cross-section for each volume is 29 μm² per μm³ and ε is −1.0 + 8.8i for the polarisation that absorbs most. By 5 eV that cross-section has risen further, to 60. The sphere's plasmon needs ε₁ near −3.5 and a small ε₂.", "From 5.89 eV to 6.31 eV, ε₁ is negative for one polarisation and positive for another, and that is the widest of several such stretches. But to count as hyperbolic it has to be larger in size than ε₂ in both, and no such range is 0.05 eV wide. Within that stretch it comes nearest at 6.12 eV, where ε is −0.59 + 6.4i across c and 0.61 + 6.4i along c."]}, "run_times": {"this_property": ["r²SCAN single point with independent-particle optics (6 atoms, 8×8×8 k-mesh, 114 bands, k·p interpolation between the k-points): 71 s on 4 vCPUs (AMD EPYC)."]}}